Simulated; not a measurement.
{"material": "TiNi₃ on ZnO(0001)", "family": "contacts to zinc oxide and gallium oxide", "design": {"semiconductor": "ZnO", "face": "(0001)", "contact": "TiNi3"}, "name": "TiNi₃ on ZnO(0001)", "semiconductor": "ZnO", "semiconductor_face": "(0001)", "contact": "TiNi3", "contact_structure": "relaxed from COD 1010452", "contact_space_group": "P6_3/mmc", "spin": "none, so any magnetic order is left out", "terminating_element": null, "segregated_element": null, "method": "Periodic cells of alternating semiconductor and contact, each with two interfaces and its own orientation of the contact, which takes the strain. The learned potential PET-MAD chose each cell's endings and arrangement. Our DFT code then relaxed all but the semiconductor's middle in r²SCAN (PAW, 480 eV). A barrier joins r²SCAN's Fermi level to the bulk's HSE06 band edges through the electrostatic potential in that middle, with spin–orbit coupling in the valence edge. It is the named face's, and the interface energy is the mean of that face's and the opposite one's. The interface energy is against the bulk semiconductor and the strained contact, whose strain energy is the learned potential's, at the chemical potentials given, and against the pure element for any added atoms. A relaxation has settled once its forces are under 0.12 eV/Å and the next step promises under 0.03 eV, or once they are under 0.35 eV/Å and two steps have gained under 0.03 eV.", "check_against_measurements": {"summary": "This method failed its comparison with measurements on such contacts. Against published electron barriers of 28 contacts on ZnO and β-Ga₂O₃, it was 0.57 eV off (root mean square), and 0.28 eV too low on average. The difference between two contacts was 0.75 eV off, which is worse than the 0.25 eV of predicting none, as it makes barriers vary with the metal far more than measured ones do. Compounds and interface energies are unchecked. That comparison came before the search was made to favour stoichiometric faces, and a rerun of most of its cases was still worse than predicting none. The calculated gaps of ZnO and β-Ga₂O₃ are only 2.50 and 4.19 eV, against a measured 3.35 (as quoted in Allen's thesis, University of Canterbury, 2008) and 4.88 (as quoted by Mock et al., Physical Review B 96, 245205, 2017), so hole barriers are probably too low. So these values are this method's, and aren't known to be a real contact's.", "properties": {}}, "notes": ["a negative interface energy may mean that the two crystals gain by reacting, or may come from a free chemical potential's being put in the middle of its range. The barrier is that of the arrangements found, and another search could give a different one", "on this polar face the barrier is rough, as the potential's slope in the semiconductor's middle is followed in a straight line to the face", "every interface is clean and at 0 K; the search lets the outer 3 to 4 Å of each crystal mix, which for a reactive metal can take up most or all of the contact, as that may be only 11 Å thick", "the search is short and can miss the lowest arrangement, and the barriers have no image lowering or band bending", "the k-mesh is shifted to leave out the zone's centre, so states at a band's very edge aren't sampled; a negative barrier means that the Fermi level lies in the band, and its size is rough", "VASP supplied the band edges' small steps from the k-mesh to the true extrema, and the spin–orbit shift", "the search could add or remove outer atoms, so the element that meets the contact needn't be the one that usually ends this face"], "caution": "Some of these results are doubtful; see the notes after them.", "electron_barrier_eV": -1.07, "hole_barrier_eV": 3.57, "hse06_band_gap_eV": 2.5, "interface_energy_J_per_m2": -0.16, "values_are": "means over the cells", "cells_without_a_result": 0, "barrier_standard_error_eV": 0.27, "barrier_standard_error_is": "from the 0.27 eV by which such a contact's cells usually scatter", "chemical_potentials_against_the_elements_eV": {"Zn": -1.64, "O": -1.64, "Ti": -0.94, "Ni": -0.31}, "cells": [{"contact_face": "(0001)", "contact_strains_percent": [-2.1, -2.1], "area_angstrom2": 63.6, "formula": "Ni62O63Ti24Zn55", "electron_barrier_eV": -1.07, "hole_barrier_eV": 3.57, "interface_energy_J_per_m2": -0.16, "rough_electron_barrier_at_the_opposite_face_eV": 0.09, "depth_of_the_deepest_atom_whose_bonding_differs_from_the_bulks_angstrom": 5.5, "k_mesh": [4, 4, 1], "largest_force_eV_per_angstrom": 0.112, "relaxation_settled": true, "thickest_mixed_layer_angstrom": 0.7, "contact_atoms": 86, "contact_atoms_over_3.6_angstrom_from_the_semiconductors": 59, "structure_from_the_learned_potential": {"lattice_angstrom": [[-1.619, 8.415, 0.0], [-6.478, -5.61, 0.0], [-1.754, 0.9, 37.544]], "species": ["Ti", "Ti", "Ni", "Ni", "Ni", "Ni", "Ni", "Ni", "Ti", "Ni", "Ni", "Ni", "Ni", "Ni", "Ni", "Ni", "Ni", "Ni", "Ni", "Ni", "Ni", "Ti", "Ti", "Ti", "Zn", "O", "O", "O", "O", "O", "O", "Ti", "Zn", "Zn", "O", "Zn", "Zn", "Zn", "O", "O", "O", "O", "O", "O", "O", "Zn", "Zn", "Zn", "Zn", "Zn", "Zn", "Zn", "O", "O", "O", "O", "O", "O", "O", "Zn", "Zn", "Zn", "Zn", "Zn", "Zn", "Zn", "O", "O", "O", "O", "O", "O", "O", "Zn", "Zn", "Zn", "Zn", "Zn", "Zn", "Zn", "O", "O", "O", "O", "O", "O", "O", "Zn", "Zn", "Zn", "Zn", "Zn", "Zn", "Zn", "O", "O", "O", "O", "O", "O", "O", "Zn", "Zn", "Zn", "Zn", "Zn", "Zn", "Zn", "O", "O", "O", "O", "O", "O", "O", "Zn", "Zn", "Zn", "Zn", "Zn", "Zn", "Zn", "Zn", "Zn", "Zn", "Zn", "O", "O", "O", "O", "Zn", "O", "O", "O", "Zn", "Zn", "Ti", "Ti", "O", "O", "O", "O", "O", "O", "O", "Ti", "Ti", "Ti", "Ni", "Ni", "Ni", "Ni", "Ni", "Ni", "Ni", "Ni", "Ni", "Ni", "Ni", "Ni", "Ni", "Ni", "Ni", "Ni", "Ni", "Ti", "Ti", "Ti", "Ni", "Ni", "Ni", "Ni", "Ni", "Ni", "Ni", "Ni", "Ni", "Ti", "Ti", "Ti", "Ni", "Ni", "Ni", "Ti", "Ti", "Ti", "Ni", "Ni", "Ni", "Ni", "Ni", "Ni", "Ni", "Ni", "Ni", "Ni", "Ni", "Ni", "Ni", "Ni", "Ni", "Ti", "Ti", "Ti"], "cartesian_positions_angstrom": [[-2.027, -0.938, -15.011], [-5.248, 2.802, -15.02], [-7.682, 2.346, -14.96], [-4.418, 5.131, -14.927], [-3.666, 0.91, -14.882], [-1.198, 1.404, -14.81], [-2.807, 3.265, -14.821], [-1.995, 5.568, -14.883], [-6.878, -1.906, -14.811], [-4.489, -1.41, -14.845], [-5.268, -3.752, -14.878], [-6.059, 0.433, -14.905], [-2.292, 7.041, -13.023], [-3.079, -1.862, -12.981], [-2.323, 0.434, -12.908], [-5.465, 4.17, -12.97], [-6.306, 1.885, -13.024], [-3.934, 2.299, -12.903], [-1.537, 2.764, -12.659], [-5.431, -2.428, -12.742], [-7.127, -0.427, -12.824], [-4.71, 0.02, -12.422], [-6.311, -4.812, -12.538], [-3.129, 4.773, -12.548], [-1.677, -0.974, -10.614], [-6.292, -0.02, -10.865], [-5.002, -2.709, -10.695], [-3.194, 5.379, -10.682], [-6.44, -5.412, -10.671], [-3.52, 0.09, -10.567], [-1.645, 2.766, -10.568], [-3.228, 1.88, -10.134], [-6.493, 1.881, -10.287], [-5.003, 4.744, -10.201], [-4.747, 2.799, -10.238], [-4.96, -1.033, -9.769], [-6.465, -3.652, -9.849], [-1.443, 4.709, -10.125], [-3.166, 1.846, -8.224], [-1.631, -0.946, -8.441], [-6.514, 1.845, -8.257], [-4.894, 4.718, -8.189], [-4.857, -0.93, -7.902], [-6.486, -3.734, -7.957], [-1.57, 4.694, -8.174], [-4.924, 2.829, -7.599], [-1.677, 8.331, -7.578], [-3.12, -0.064, -7.512], [-3.244, 5.648, -7.631], [-1.616, 2.878, -7.424], [-4.824, -2.845, -7.352], [-6.502, 0.073, -7.419], [-4.852, -2.819, -5.428], [-6.484, 0.021, -5.485], [-3.21, 0.004, -5.567], [-4.856, 2.802, -5.624], [-0.014, -0.022, -5.6], [-1.642, 2.818, -5.498], [-3.238, 5.62, -5.637], [-6.499, -3.774, -4.896], [-1.643, 4.701, -4.888], [-4.846, -0.919, -4.894], [-6.479, 1.908, -4.896], [-1.61, -0.956, -4.893], [-3.266, 1.863, -4.895], [-4.815, 4.659, -4.9], [-6.478, -3.74, -2.929], [-1.619, 4.675, -2.929], [-4.858, -0.935, -2.929], [-6.478, 1.87, -2.929], [-1.619, -0.935, -2.929], [-3.239, 1.87, -2.929], [-4.858, 4.675, -2.929], [-4.858, -2.805, -2.296], [-6.478, 0.0, -2.296], [-3.239, 0.0, -2.296], [-4.858, 2.805, -2.296], [0.0, 0.0, -2.296], [-1.619, 2.805, -2.296], [-3.239, 5.61, -2.296], [-4.858, -2.805, -0.316], [-6.478, 0.0, -0.316], [-3.239, 0.0, -0.316], [-4.858, 2.805, -0.316], [0.0, 0.0, -0.316], [-1.619, 2.805, -0.316], [-3.239, 5.61, -0.316], [-6.478, -3.74, 0.316], [-1.619, 4.675, 0.316], [-4.858, -0.935, 0.316], [-6.478, 1.87, 0.316], [-1.619, -0.935, 0.316], [-3.239, 1.87, 0.316], [-4.858, 4.675, 0.316], [-6.478, -3.74, 2.296], [-1.619, 4.675, 2.296], [-4.858, -0.935, 2.296], [-6.478, 1.87, 2.296], [-1.619, -0.935, 2.296], [-3.239, 1.87, 2.296], [-4.858, 4.675, 2.296], [-4.858, -2.805, 2.929], [-6.478, 0.0, 2.929], [-3.239, 0.0, 2.929], [-4.858, 2.805, 2.929], [0.0, 0.0, 2.929], [-1.619, 2.805, 2.929], [-3.239, 5.61, 2.929], [-4.855, -2.824, 4.955], [-6.498, 0.028, 4.938], [-3.259, -0.004, 4.934], [-4.842, 2.772, 4.935], [0.009, -0.002, 4.929], [-1.627, 2.798, 4.958], [-3.258, 5.643, 4.903], [-6.472, -3.768, 5.54], [-1.674, 4.696, 5.676], [-4.883, -0.944, 5.255], [-6.476, 1.92, 5.573], [-1.624, -0.891, 5.544], [-3.251, 1.837, 5.596], [-4.84, 4.635, 5.497], [-1.571, 2.907, 7.651], [-4.711, -3.009, 8.196], [-6.695, -0.048, 7.658], [-3.019, 5.59, 7.65], [-4.765, 4.598, 7.495], [-6.414, 1.877, 7.628], [-3.164, 1.74, 7.625], [-1.646, -0.841, 7.532], [-4.751, 2.739, 8.261], [-6.402, -3.789, 7.577], [-1.088, 4.353, 8.968], [-4.96, -1.052, 8.461], [0.009, -0.038, 8.27], [-3.178, -0.055, 8.56], [-6.048, -1.506, 10.129], [-2.585, 4.185, 10.308], [-4.054, 3.042, 10.108], [-3.115, 5.872, 9.632], [-1.099, 2.878, 10.749], [0.011, -0.084, 10.374], [-2.88, -0.308, 10.638], [-6.192, 0.1, 10.866], [-5.06, -3.143, 10.512], [-1.342, -1.324, 11.006], [-0.023, 1.483, 11.45], [-4.433, 2.754, 12.007], [-2.775, 0.856, 12.209], [-5.222, 0.504, 12.361], [-3.458, 5.097, 12.43], [-1.118, 5.566, 12.232], [-1.928, 3.133, 12.41], [-3.518, -1.411, 12.286], [-6.935, 2.332, 12.339], [-4.274, -3.691, 12.259], [-1.271, 0.425, 14.071], [-0.474, 2.757, 14.273], [-2.147, -1.884, 14.299], [-3.001, 2.271, 14.263], [-5.415, 1.834, 14.301], [-4.615, 4.147, 14.299], [-1.389, 6.931, 14.287], [-6.203, -0.535, 14.322], [-4.58, -2.351, 14.277], [-3.753, -0.04, 14.358], [-2.137, 4.62, 14.429], [-5.393, -4.709, 14.343], [-0.752, 4.13, 16.422], [-2.366, -0.508, 16.385], [-5.62, 3.207, 16.398], [-4.884, -1.01, 16.408], [-0.03, -0.074, 16.369], [-3.28, 3.65, 16.403], [-5.659, -3.269, 16.399], [-2.441, 6.089, 16.416], [-4.052, 1.408, 16.392], [-1.596, 1.811, 16.266], [-3.231, -2.831, 16.322], [-6.487, 0.876, 16.322], [-2.955, 2.29, 18.465], [-4.581, -2.384, 18.473], [-1.339, 6.961, 18.467], [-2.154, 4.621, 18.496], [-3.768, -0.047, 18.468], [-5.39, -4.726, 18.464], [-0.537, 2.754, 18.469], [-2.152, -1.92, 18.474], [-5.385, 1.821, 18.471], [-6.201, -0.515, 18.482], [-1.338, 0.423, 18.45], [-4.579, 4.159, 18.475], [-1.881, 3.184, 20.578], [-3.478, -1.505, 20.54], [-6.729, 2.231, 20.533], [-2.655, 0.934, 20.534], [-4.255, -3.755, 20.54], [-1.046, 5.58, 20.571], [-0.314, 1.383, 20.524], [-3.537, 5.098, 20.578], [-5.181, 0.434, 20.55], [-5.938, -1.916, 20.592], [-1.066, -0.991, 20.568], [-4.306, 2.757, 20.608]]}, "structure_relaxed_in_r2scan": {"lattice_angstrom": [[-1.619, 8.415, 0.0], [-6.478, -5.61, 0.0], [-1.771, 0.893, 37.495]], "species": ["Ti", "Ti", "Ni", "Ni", "Ni", "Ni", "Ni", "Ni", "Ti", "Ni", "Ni", "Ni", "Ni", "Ni", "Ni", "Ni", "Ni", "Ni", "Ni", "Ni", "Ni", "Ti", "Ti", "Ti", "Zn", "O", "O", "O", "O", "O", "O", "Ti", "Zn", "Zn", "O", "Zn", "Zn", "Zn", "O", "O", "O", "O", "O", "O", "O", "Zn", "Zn", "Zn", "Zn", "Zn", "Zn", "Zn", "O", "O", "O", "O", "O", "O", "O", "Zn", "Zn", "Zn", "Zn", "Zn", "Zn", "Zn", "O", "O", "O", "O", "O", "O", "O", "Zn", "Zn", "Zn", "Zn", "Zn", "Zn", "Zn", "O", "O", "O", "O", "O", "O", "O", "Zn", "Zn", "Zn", "Zn", "Zn", "Zn", "Zn", "O", "O", "O", "O", "O", "O", "O", "Zn", "Zn", "Zn", "Zn", "Zn", "Zn", "Zn", "O", "O", "O", "O", "O", "O", "O", "Zn", "Zn", "Zn", "Zn", "Zn", "Zn", "Zn", "Zn", "Zn", "Zn", "Zn", "O", "O", "O", "O", "Zn", "O", "O", "O", "Zn", "Zn", "Ti", "Ti", "O", "O", "O", "O", "O", "O", "O", "Ti", "Ti", "Ti", "Ni", "Ni", "Ni", "Ni", "Ni", "Ni", "Ni", "Ni", "Ni", "Ni", "Ni", "Ni", "Ni", "Ni", "Ni", "Ni", "Ni", "Ti", "Ti", "Ti", "Ni", "Ni", "Ni", "Ni", "Ni", "Ni", "Ni", "Ni", "Ni", "Ti", "Ti", "Ti", "Ni", "Ni", "Ni", "Ti", "Ti", "Ti", "Ni", "Ni", "Ni", "Ni", "Ni", "Ni", "Ni", "Ni", "Ni", "Ni", "Ni", "Ni", "Ni", "Ni", "Ni", "Ti", "Ti", "Ti"], "cartesian_positions_angstrom": [[-2.007, -0.946, -15.002], [-5.228, 2.793, -15.017], [-7.672, 2.358, -14.938], [-4.404, 5.13, -14.918], [-3.657, 0.905, -14.887], [-1.192, 1.41, -14.818], [-2.796, 3.272, -14.837], [-1.979, 5.561, -14.887], [-6.849, -1.907, -14.841], [-4.474, -1.407, -14.817], [-5.256, -3.753, -14.86], [-6.051, 0.432, -14.898], [-2.277, 7.01, -13.022], [-3.066, -1.859, -12.956], [-2.299, 0.416, -12.921], [-5.445, 4.151, -12.968], [-6.283, 1.88, -13.016], [-3.896, 2.29, -12.903], [-1.516, 2.758, -12.675], [-5.417, -2.443, -12.739], [-7.119, -0.442, -12.841], [-4.703, 0.044, -12.433], [-6.309, -4.814, -12.584], [-3.129, 4.756, -12.562], [-1.71, -0.973, -10.77], [-6.313, -0.025, -10.875], [-5.008, -2.716, -10.678], [-3.194, 5.339, -10.697], [-6.424, -5.416, -10.727], [-3.583, 0.122, -10.561], [-1.652, 2.762, -10.567], [-3.276, 1.912, -10.185], [-6.516, 1.859, -10.254], [-5.005, 4.765, -10.173], [-4.805, 2.819, -10.139], [-4.978, -1.032, -9.775], [-6.481, -3.676, -9.867], [-1.446, 4.702, -10.114], [-3.161, 1.849, -8.243], [-1.641, -0.937, -8.443], [-6.532, 1.839, -8.219], [-4.894, 4.735, -8.154], [-4.87, -0.927, -7.899], [-6.486, -3.736, -7.964], [-1.577, 4.689, -8.159], [-4.911, 2.824, -7.626], [-1.698, 8.334, -7.58], [-3.131, -0.046, -7.532], [-3.242, 5.671, -7.637], [-1.63, 2.862, -7.437], [-4.836, -2.838, -7.355], [-6.511, 0.064, -7.408], [-4.855, -2.818, -5.42], [-6.484, 0.021, -5.467], [-3.212, 0.007, -5.566], [-4.857, 2.801, -5.628], [-0.017, -0.018, -5.586], [-1.643, 2.82, -5.498], [-3.238, 5.622, -5.625], [-6.503, -3.768, -4.901], [-1.645, 4.701, -4.893], [-4.842, -0.918, -4.9], [-6.478, 1.913, -4.905], [-1.615, -0.952, -4.899], [-3.268, 1.867, -4.905], [-4.817, 4.657, -4.912], [-6.478, -3.74, -2.929], [-1.619, 4.675, -2.929], [-4.858, -0.935, -2.929], [-6.478, 1.87, -2.929], [-1.619, -0.935, -2.929], [-3.239, 1.87, -2.929], [-4.858, 4.675, -2.929], [-4.858, -2.805, -2.296], [-6.478, 0.0, -2.296], [-3.239, 0.0, -2.296], [-4.858, 2.805, -2.296], [0.0, 0.0, -2.296], [-1.619, 2.805, -2.296], [-3.239, 5.61, -2.296], [-4.858, -2.805, -0.316], [-6.478, 0.0, -0.316], [-3.239, 0.0, -0.316], [-4.858, 2.805, -0.316], [0.0, 0.0, -0.316], [-1.619, 2.805, -0.316], [-3.239, 5.61, -0.316], [-6.478, -3.74, 0.316], [-1.619, 4.675, 0.316], [-4.858, -0.935, 0.316], [-6.478, 1.87, 0.316], [-1.619, -0.935, 0.316], [-3.239, 1.87, 0.316], [-4.858, 4.675, 0.316], [-6.478, -3.74, 2.296], [-1.619, 4.675, 2.296], [-4.858, -0.935, 2.296], [-6.478, 1.87, 2.296], [-1.619, -0.935, 2.296], [-3.239, 1.87, 2.296], [-4.858, 4.675, 2.296], [-4.858, -2.805, 2.929], [-6.478, 0.0, 2.929], [-3.239, 0.0, 2.929], [-4.858, 2.805, 2.929], [0.0, 0.0, 2.929], [-1.619, 2.805, 2.929], [-3.239, 5.61, 2.929], [-4.848, -2.808, 4.952], [-6.468, 0.04, 4.936], [-3.25, 0.03, 4.928], [-4.83, 2.793, 4.938], [0.018, 0.028, 4.929], [-1.614, 2.852, 4.988], [-3.276, 5.673, 4.889], [-6.47, -3.731, 5.579], [-1.669, 4.75, 5.697], [-4.857, -0.931, 5.261], [-6.467, 1.936, 5.577], [-1.616, -0.866, 5.555], [-3.227, 1.872, 5.617], [-4.832, 4.658, 5.533], [-1.534, 2.582, 8.006], [-4.654, -3.035, 8.349], [-6.683, -0.065, 7.675], [-2.992, 5.653, 7.66], [-4.729, 4.611, 7.53], [-6.396, 1.863, 7.62], [-3.188, 1.708, 7.651], [-1.666, -0.783, 7.539], [-4.766, 2.737, 8.281], [-6.319, -3.838, 7.601], [-1.137, 4.289, 8.879], [-5.0, -1.069, 8.456], [0.033, -0.096, 8.305], [-3.227, -0.122, 8.609], [-6.144, -1.52, 10.151], [-2.629, 4.198, 10.31], [-4.117, 3.058, 10.114], [-3.048, 5.904, 9.624], [-1.174, 2.778, 10.638], [-0.015, -0.062, 10.328], [-2.877, -0.355, 10.626], [-6.193, 0.14, 10.768], [-5.08, -3.118, 10.49], [-1.309, -1.327, 11.061], [-0.036, 1.458, 11.485], [-4.438, 2.748, 11.994], [-2.779, 0.848, 12.174], [-5.227, 0.482, 12.319], [-3.46, 5.087, 12.404], [-1.085, 5.535, 12.173], [-1.88, 3.124, 12.37], [-3.518, -1.418, 12.25], [-6.923, 2.313, 12.312], [-4.264, -3.683, 12.224], [-1.274, 0.41, 14.016], [-0.461, 2.744, 14.232], [-2.152, -1.884, 14.263], [-3.001, 2.261, 14.216], [-5.417, 1.832, 14.259], [-4.616, 4.13, 14.256], [-1.406, 6.912, 14.219], [-6.204, -0.546, 14.279], [-4.586, -2.36, 14.235], [-3.764, -0.042, 14.343], [-2.132, 4.601, 14.388], [-5.408, -4.718, 14.325], [-0.765, 4.117, 16.384], [-2.376, -0.52, 16.352], [-5.63, 3.199, 16.36], [-4.888, -1.018, 16.376], [-0.038, -0.089, 16.329], [-3.28, 3.643, 16.354], [-5.665, -3.286, 16.371], [-2.444, 6.067, 16.372], [-4.06, 1.398, 16.354], [-1.596, 1.798, 16.23], [-3.242, -2.839, 16.287], [-6.492, 0.86, 16.281], [-2.962, 2.285, 18.418], [-4.585, -2.393, 18.435], [-1.348, 6.953, 18.423], [-2.16, 4.616, 18.455], [-3.776, -0.053, 18.432], [-5.395, -4.733, 18.425], [-0.544, 2.747, 18.433], [-2.159, -1.926, 18.431], [-5.397, 1.812, 18.424], [-6.212, -0.523, 18.441], [-1.345, 0.422, 18.409], [-4.585, 4.154, 18.429], [-1.884, 3.174, 20.53], [-3.484, -1.506, 20.5], [-6.739, 2.228, 20.488], [-2.662, 0.925, 20.493], [-4.263, -3.763, 20.497], [-1.049, 5.575, 20.526], [-0.306, 1.373, 20.486], [-3.537, 5.091, 20.522], [-5.178, 0.422, 20.507], [-5.94, -1.917, 20.558], [-1.078, -0.987, 20.524], [-4.321, 2.748, 20.556]]}}], "notes_on_the_results": {"known_limit": "This design's search didn't favour stoichiometric faces.", "notes": ["in cell 1 one or more of the contact's atoms have at least four O neighbours, as in their oxide, which the mixed layer's thickness can miss; the barrier is that of this reacted interface", "in cell 1 the two interfaces together hold much more O than the semiconductor's formula gives, as the search could add and remove atoms; a real contact with less O to draw on could have another barrier", "the chemical potentials given are in the middle of the range that the two crystals allow; the search could add or remove atoms at those, as if from a reservoir, and the interface energy includes what that gained; had the two crystals been their only source, with pure elements left over, the same cells would give about 1.9 J/m², or less if those elements reacted in turn", "at electron barriers under 0.37 eV the Fermi level is inside r²SCAN's own conduction band, whose electrons may hold the barrier up"]}, "run_times": ["structure search with the learned potential PET-MAD (204 atoms): 892 s on 16 vCPUs (Intel Xeon).", "r²SCAN relaxation in our DFT code (204 atoms): 434 s on 16 vCPUs (AMD EPYC).", "r²SCAN single point in our DFT code (204 atoms): 714 s on 60 vCPUs (AMD EPYC)."]}